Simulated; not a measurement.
{"formula": "Mg2HgS3", "space_group": "Fdd2", "property": "point defect", "of": {"defect": "Al on Mg's site", "site": ["Mg", "8a", 0, 0, 0]}, "method": {"name": "DD-RSH-CAM supercell at one k-point, with the atoms held where r²SCAN left them after a search in PBEsol, and corrected for its size", "program": "VASP 6.6.1, with our DFT code for the band gap and the permittivities, and pydefect 0.10.1 for the correction", "known_error": "Seventeen donors' levels were 0.19 eV from measured ones on average, but the six deeper than 0.1 eV were 0.4 off and the worst 1.7."}, "notes": ["Charges from +1 to −1 were calculated, in a supercell of 72 atoms whose images lie 11.5 Å apart. There, at one mean-value k-point, away from Γ, VASP relaxed twelve defect structures with PBEsol, and then, with r²SCAN, the best at each charge that the defect held. A relaxation stops, often at its first step in the second functional, once it is predicted to gain under 4 meV more in the first or 8 meV in the second, and that gain is counted. One that runs out of steps may have up to 50 meV left. The size correction (after Kumagai and Oba) uses a static permittivity of 9.1 to 9.9 by axis. Of three sites it is on the one that is lowest at a charge of +1, by 0.03 and 0.08 eV in PBEsol. Its other charges were started only there, and on another site its levels may differ.", "VASP then ran DD-RSH-CAM on three of the defect's structures and on the perfect cell, with the atoms held. Those are the states that were stable in r²SCAN or might become so, and the hybrid hasn't tested any other charge. The valence-band top is the perfect cell's highest level, moved by r²SCAN's step from its k-point to the true top, and the gap of 3.5 eV is DD-RSH-CAM's by our DFT code. These values leave out spin–orbit coupling, which hardly changes the ground state's gap. DD-RSH-CAM's share of exact exchange falls from 100% at short range to 21% at long range, which is the inverse of the crystal's electronic permittivity, and is half way between at 0.4 Å.", "Only the nearest neighbours are listed, so longer bonds may be left out.", "A shallow level's depth isn't the hybrid's own, since the model takes its mass and permittivity from the study in r²SCAN.", "The remaining notes are on the crystal's structure and ground state.", "The gap in r²SCAN is typically 20 to 30% too narrow, by our tests."], "structure": {"cell": {"a": 8.116, "b": 24.353, "c": 11.504}, "sites": [["Mg", "8a", 0, 0, 0], ["Mg", "8a", 0, 0, 0.4986], ["Mg", "16b", 0.0015, 0.1657, 0.4978], ["Hg", "16b", 0.0004, 0.3312, 0.4989], ["S", "16b", 0, 0.2455, 0.3684], ["S", "16b", 0.0102, 0.0811, 0.875], ["S", "16b", 0.0092, 0.4173, 0.8775]], "relaxed_in": "r²SCAN", "starting_structure": "a calculated one from the Alexandria database"}, "values": {"host_band_gap_eV": 3.49, "stable_charges": [1, 0], "further_charges_may_be_stable": true, "transition_levels": [{"charges": "+1/0", "above_valence_band_eV": 3.44, "below_conduction_band_eV": 0.04, "kind": "shallow donor"}]}, "ground_state": {"method": "r²SCAN", "program": "our DFT code", "energy_above_hull_meV_per_atom": 34, "magnetic_order": "none"}, "notes_on_the_results": {"notes": ["As the Fermi level rises through the gap, the defect's charge goes from +1 to 0. (+1/0) is shallow: no deeper state of its electron was found, and a hydrogen-like model with a calculated band mass of 0.27 free-electron masses binds it by roughly 0.042 eV. No negative state was found to be stable in the gap (but no starting structure put a second electron into the first one's distortion).", "Counting from the valence-band top, the study from r²SCAN's energies, in HSE06's gap of 2.7 eV, has (+1/0) at 2.69 eV. That puts (+1/0) 0.05 eV below HSE06's conduction-band bottom. That study's energy at a charge of 0 isn't plain r²SCAN's, whose self-interaction tends to spread a carrier. The trapped electron's energy is taken from its orbital, as calculated in the same structure without that carrier. Not all of that study's levels are settled.", "At a charge of +1, it has 4 S at 2.28 Å, where Mg had 4 S at 2.44 Å.", "At a charge of −1 the extra electrons spread widely from each of the search's usual starting structures that settled in PBEsol, whose conduction band lies too low. So three distorted starting structures were relaxed again at a k-point where that band lies 0.36 eV higher. The lowest structure that kept those electrons localised was relaxed in r²SCAN at the usual k-point, and kept them there too."]}, "run_times": {"this_property": ["Our DFT code, r²SCAN DFPT permittivity and Born charges with their ground state (24 atoms, 32 k-points, further k-points of its own for the field's response): 2.0 min on 16 vCPUs (AMD EPYC).", "Our DFT code, RPA@r²SCAN dielectric matrix at one q-point with its ground state (24 atoms, 2 k-points, 2,371 empty bands, 100 eV screening cutoff): 3.1 min on 16 vCPUs (AMD EPYC).", "Our DFT code, DD-RSH-CAM single point (24 atoms, 25 k-points): 3.0 min on 32 vCPUs (AMD EPYC).", "Our DFT code, r²SCAN single point (24 atoms, 25 k-points): 18 s on 4 vCPUs (AMD EPYC).", "Our DFT code, HSE06 single point (24 atoms, 25 k-points): 1.7 min on 32 vCPUs (AMD EPYC).", "Our DFT code, r²SCAN single point with band energies (24 atoms, 32 k-points, bands at 4 k-points): 32 s on 4 vCPUs (AMD EPYC).", "Our DFT code, r²SCAN DFPT Γ-point phonons, permittivity and Born charges with their ground state (24 atoms, 32 k-points, further k-points of its own for the field's response): 3.4 min on 16 vCPUs (AMD EPYC).", "pydefect, finite-size charge corrections, 21 runs: 2 to 6 s each on 4 vCPUs (AMD EPYC), summing to 66 s.", "Its runs, timed or not, include those on the perfect crystal, and the semilocal search for the defect's structures."]}}